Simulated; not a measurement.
{"formula": "CaAgCl4", "space_group": "I4_1md", "property": "relaxed structure and formation energy", "method": {"name": "r²SCAN+rVV10", "program": "dft"}, "notes": ["A learned potential took the relaxation's first steps, and DFT finished it. No distortion of lower symmetry was looked for, except any that an order of spins or orbitals brings, so the crystal may be unstable against one.", "The hull is built from a list of measured and predicted phases of these elements, in the same method. Most of those were relaxed by a learned potential and then loosely by DFT, which in a few left the potential's cell as it was.", "In our tests the cohesive energies of 22 transition metals missed by 0.4 eV per atom on average, and a compound carries its elements' errors in proportion.", "A label such as Cl1 counts that element's sites, in the structure's order.", "The formation energy is relative to fcc Ag, fcc Ca and Cl₂ molecules.", "Our list of phases has no other structure of this formula, so none was compared.", "Without a U, the gap in r²SCAN+rVV10 of a compound with moments on an open d shell can be several times too narrow.", "r²SCAN+rVV10 can choose the wrong magnetic order, or give one to a crystal that really has none."], "structure": {"cell": {"a": 8.996, "c": 7.779}, "sites": [["Ag", "4a", 0, 0, 0], ["Ca", "4a", 0, 0, 0.4982], ["Cl", "8b", 0, 0.3039, 0.4847], ["Cl", "8b", 0, 0.3112, 0.0211]], "relaxed_in": "r²SCAN+rVV10", "before_relaxation": {"source": "a calculated one from the Alexandria database", "space_group": "I4_1md", "cell": {"a": 9.221, "c": 7.867}, "sites": [["Ag", "4a", 0, 0, 0], ["Ca", "4a", 0, 0, 0.4953], ["Cl", "8b", 0, 0.3052, 0.4844], ["Cl", "8b", 0, 0.3159, 0.0191]]}}, "values": {"formation_energy_eV_per_atom": -1.648, "energy_above_hull_meV_per_atom": 43, "cohesive_energy_eV_per_atom": 3.42, "band_gap_eV": 0.41, "gap_is_direct": false, "least_direct_gap_eV": 0.84, "density_g_per_cm3": 3.06, "volume_Å3_per_atom": 26.23, "magnetic_order": "ferromagnetic", "kind_of_order_is_decided_in_this_method": true, "net_moment_μB_per_formula_unit": 1.0, "dimensions_of_bonding": 3, "is_polar": true, "nearest_neighbours_Å": {"Ag–Cl": 2.46, "Ca–Cl": 2.7}, "neighbours": {"Ag": "6 Cl (2 at 2.46, 2 at 2.54 and 2 at 2.80 Å) [AgCl₆ octahedron, uneven bonds]", "Ca": "6 Cl (2 at 2.70, 2 at 2.72 and 2 at 2.74 Å) [CaCl₆ octahedron, angles 77 to 101°]", "Cl1": "1 Ag at 2.54 Å and 2 Ca at 2.70 and 2.74 Å", "Cl2": "2 Ag at 2.46 and 2.80 Å and 1 Ca at 2.72 Å"}, "shortest_distances_of_other_pairs_Å": {"Ag–Ca": 3.88}, "lowest_mixture_of_other_formulas": [{"formula": "CaCl2", "space_group": "Pbca", "share_of_atoms": 0.5, "formation_energy_eV_per_atom": -2.808, "structure_is_by_analogy": true}, {"formula": "Ag3Cl5", "space_group": "C2/m", "share_of_atoms": 0.444, "formation_energy_eV_per_atom": -0.621, "structure_is_by_analogy": true}, {"formula": "Cl2", "space_group": "Cmce", "share_of_atoms": 0.056, "formation_energy_eV_per_atom": -0.207, "structure_is_from": "the Materials Project"}], "energy_above_that_mixture_meV_per_atom": 43}, "notes_on_the_results": {"notes": ["Through its 6 Cl, Ag shares edges with 2 Ca, and corners with 4 Ag (Ag–Cl–Ag 137°) and 4 Ca. Through its 6 Cl, Ca shares edges with 2 Ag, and corners with 4 Ag and 4 Ca (Ca–Cl–Ca 129°).", "The CaCl₂ in the mixture lies 10 meV per atom below a measured form, which is in space group Pnnm (COD 1011280).", "The band gap runs from the top of the valence bands at a point near k = (0.42, 0.42, 0) in the majority spin to the bottom of the conduction bands at a point near k = (0, 0, 0.52) in the other. The least direct gap within one spin lies at Γ. Here k is in the reciprocal axes of the conventional cell."], "on_the_method": {"known_error": "On compounds with a large volume per atom in our tests, it missed measured formation enthalpies by 0.06 eV per atom and volumes by 1.7% on average. Its competing phases and elements may have used any of our builds. Put on one zero, their energies agreed within 0.13 meV per atom in nine of ten, but about one magnetic run in fifty ended in another state."}}, "run_times": {"relaxation_and_ground_state": ["The learned potential PET-MAD, first guess at the structure, which DFT may not use (12 atoms): 10 s on 4 vCPUs (AMD EPYC).", "r²SCAN+rVV10 single point, 7 runs (12 atoms): from 13 s (45 k-points, light settings) to 42 s (5×5×5 k-mesh, spin-polarised) on 4 vCPUs (Intel Xeon), summing to 2.8 min.", "r²SCAN+rVV10 single point, 6 runs (spin-polarised): from 14 s (24 atoms, 24 k-points, light settings) to 76 s (24 atoms, 108 k-points) on 16 vCPUs (Intel Xeon), summing to 2.7 min.", "r²SCAN+rVV10 relaxation (12 atoms, 4×4×4 k-mesh, spin-polarised, 6 steps): 23 s on 16 vCPUs (Intel Xeon).", "r²SCAN+rVV10 single point with band energies, 3 runs (12 atoms, 6×6×6 k-mesh, spin-polarised): from 19 s (bands at 10 k-points) to 38 s (bands at 61 k-points) on 16 vCPUs (Intel Xeon), summing to 81 s.", "Together these used 83 vCPU-minutes."]}}